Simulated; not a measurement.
{"formula": "CoGeAsO6", "space_group": "C2/c", "property": "Bader charges", "method": {"name": "r²SCAN+U (U = 2.3 eV on Co), with Bader's analysis of the density", "program": "our DFT code", "known_error": "In our tests on over 100 crystals, our DFT code's and VASP's mean charges of an element differed by 0.01 e in the median, and by about 0.3 e at most, in perchlorates, where our DFT code's match a calculation with all the electrons."}, "notes": ["A Bader charge is not an oxidation state: in a salt it's usually smaller, and in an alloy it also counts how the atoms share the space.", "Our own script averages the atoms' charges, and gives any maximum of the density on a bond between two like atoms of a non-metal or metalloid to those atoms.", "The remaining notes are on the crystal's structure and ground state.", "The crystal's structure is within 0.1 Å of space group P-31c.", "In our tests on oxides, the gap in r²SCAN with a U missed measured ones by 0.5 eV on average, and was about as often too wide as too narrow.", "r²SCAN+U can choose the wrong magnetic order, or give one to a crystal that really has none.", "With a U, an order of the d orbitals can distort a crystal far more than it really does."], "values": {"mean_charges_e": {"Co": 1.83, "Ge": 2.56, "As": 2.89, "O": -1.21}, "mean_basin_volumes_Å3": {"Co": 8.0, "Ge": 5.9, "As": 5.7, "O": 11.1}}, "structure": {"cell": {"a": 4.775, "b": 8.328, "c": 8.666, "beta": 90.14}, "sites": [["Co", "4a", 0, 0, 0], ["Ge", "4e", 0, 0.3333, 0.25], ["As", "4e", 0, 0.6663, 0.25], ["O", "8f", 0.15, 0.4964, 0.8666], ["O", "8f", 0.1691, 0.1776, 0.8664], ["O", "8f", 0.1823, 0.1736, 0.3661]], "relaxed_in": "r²SCAN+U (U = 2.3 eV on Co)", "starting_structure": "a calculated one from the Alexandria database"}, "ground_state": {"method": "r²SCAN+U", "program": "our DFT code", "energy_above_hull_meV_per_atom": 79, "magnetic_order": "antiferromagnetic", "kind_of_order_is_decided_in_this_method": false}, "notes_on_the_results": {"notes": ["The remaining notes are on the crystal's structure and ground state.", "The crystal's relaxation began in space group P-31c with 18 atoms in the primitive cell, and didn't keep that symmetry.", "Another structure of this formula, one from our own calculations in space group P4_2nm, lies 65 meV per atom below the crystal."]}, "run_times": {"this_property": ["Our DFT code, r²SCAN+U single point with Bader charges (18 atoms, 256 k-points, spin-polarised): 54 s on 16 vCPUs (AMD EPYC)."]}}